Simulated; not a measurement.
{"material": "amorphous SiO₂/largely crystalline HfO₂ with an oxide layer of 75% W and 25% Ce", "family": "dipole layers between amorphous silica and largely crystalline hafnia", "design": {"dopant": "W", "codopant": "Ce", "share": 25}, "added_cations_1e14_per_cm2": {"Ce": 1.81, "W": 5.44}, "method": "Learned potentials made this structure. NEP89 quenched the two films, and PET-MAD relaxed them, and then, with every mass set to 25 u, melted the middle of the stack at 5000 K, held it at 3200 K for 4.5 ps, cooled it to 1400 K in 9 ps and then to 100 K, and relaxed it. r²SCAN at 500 eV (PAW, Γ point, dipole correction) then relaxed it for up to 12 steps, towards 0.12 eV/Å. Atoms tagged 0 stayed where the potentials put them, and those tagged 2 moved as one body. The undoped stacks' and crystalline oxides' values were calculated beforehand in the DFT code, with the same PAW files. A threshold shift is the vacuum step of a blank, which is the same stack with a layer of HfO₂, less this stack's.", "check_against_measurements": "This method missed its check: for six elements, differences between mean shifts were 0.32 V off, where 0.25 was allowed and predicting no change gives 0.44. That supports a large change's direction, and not its size. The other quantities are unchecked. No measured shift was compared for Ce. No measured shift was compared for W.", "limits": "There is no silicon channel, gate metal or fixed charge, and the layer was put at the interface by hand. The potentials have no explicit long-range electrostatics. PET-MAD's energies favour large dipoles more than r²SCAN's do, so it probably exaggerates differences between layers. The slab's free faces can set its gap. The melt's height is fixed by an assumed volume for each oxide, which the added thickness mostly repeats.", "note": "This is one small glass. Its step scatters from glass to glass by 0.6 to 1.2 V, depending on the layer, so only the mean of many is a prediction. A state's shares are as the DFT code divides it among the atoms, and another division would give other shares.", "zero_of_the_shifts": "The blank only adds HfO₂ to HfO₂, which should shift nothing, yet its vacuum step lies 0.26 ± 0.05 V from that of the stack with no layer, for an unknown cause. So the zero of these shifts is unsure by about that much, and those from the blank were mostly more negative than the measured ones.", "threshold_shift_of_all_cells_V": {"mean": -0.38, "standard_error": 0.066, "cells": 123, "mean_from_the_stack_with_no_layer": -0.108}, "r2SCAN": {"vacuum_step_hafnia_less_silica_eV": -0.35, "slab_gap_eV": 0.559, "highest_filled_state_shares": {"Si": 0.0, "O": 0.96, "Hf": 0.04, "W": 0.0, "Ce": 0.0}, "lowest_empty_state_shares": {"Si": 0.0, "O": 0.04, "Hf": 0.0, "W": 0.0, "Ce": 0.96}, "threshold_shift_V": -1.068, "largest_force_left_eV_per_angstrom": 0.079, "dopants": {"Ce": {"effective_coordination_number": 5.47, "oxygen_bond_angstrom": 2.285, "share_of_its_oxygens_on_Si": 0.42, "share_of_its_oxygens_on_Hf": 0.17}, "W": {"effective_coordination_number": 4.81, "oxygen_bond_angstrom": 1.857, "share_of_its_oxygens_on_Si": 0.29, "share_of_its_oxygens_on_Hf": 0.36}}, "Si_O_Si_bridges": 41, "oxygens_on_one_Si": 14, "O_O_bonds": 0}, "structure_from_the_learned_potentials": {"cell_angstrom": [10.5, 10.5, 30.0], "elements": "Si O O Si Si Si Si O O Si Si O Si O O O O O O Si O O Si O O O O Si O Si O Si O O O O O O Si O O O Si O Si O Si Si O Si O Si Si O O Si O O O O O O O Si O Si O O O O O O O O O Hf Hf Hf O O O Hf O Hf O Hf O Hf Hf Hf O O O Hf O O Hf Hf O O Hf Hf O O O Hf O O Hf O O Hf O O O O O Hf Hf O O Hf O O Hf O O Hf Hf O O O O O O O O O O O Hf O O O O O W O O O O W O O W O W O W O O O W O O O O O O Ce O O O Ce", "tags": "000110000011010101110110011001011111011101001111100011011110010010101010121212222212222122112112112121211122111211212122112212222111211211211122111111111111111111111111111111", "positions_angstrom": [[0.76, 0.581, 5.708], [4.452, 4.374, 7.874], [8.65, 3.185, 6.597], [10.327, 10.238, 17.171], [8.908, 5.675, 9.613], [4.683, 7.5, 6.408], [5.706, 1.906, 5.801], [0.191, 9.733, 6.415], [2.17, 0.05, 5.056], [8.631, 1.666, 6.008], [3.888, 8.419, 11.769], [2.371, 8.475, 12.356], [9.533, 9.768, 7.558], [8.21, 1.283, 13.714], [4.379, 6.017, 5.795], [0.516, 3.74, 10.956], [1.183, 1.844, 6.634], [0.723, 0.404, 11.443], [8.732, 5.122, 11.12], [7.934, 1.213, 12.079], [5.341, 3.475, 5.536], [5.684, 10.149, 9.256], [5.32, 0.85, 17.174], [3.704, 10.429, 7.311], [3.813, 7.754, 7.764], [9.617, 8.819, 16.733], [10.108, 6.739, 9.476], [9.352, 4.511, 7.201], [2.787, 3.875, 5.898], [1.788, 4.614, 11.448], [4.206, 8.718, 5.417], [9.527, 3.788, 11.632], [10.072, 9.992, 9.09], [9.837, 3.839, 13.203], [8.577, 2.525, 11.365], [7.896, 2.957, 17.151], [7.197, 1.58, 5.258], [4.593, 7.552, 12.931], [3.172, 4.392, 8.956], [4.091, 7.605, 10.378], [8.646, 0.603, 7.251], [3.133, 4.217, 10.59], [1.56, 3.396, 6.845], [2.054, 3.38, 8.39], [3.096, 7.379, 9.12], [1.45, 10.171, 16.941], [0.683, 7.402, 10.459], [5.243, 0.426, 10.667], [1.755, 8.189, 9.513], [7.62, 7.162, 7.556], [9.89, 1.242, 5.015], [4.726, 0.668, 8.341], [2.937, 9.626, 16.382], [2.682, 9.197, 14.825], [8.622, 8.436, 7.553], [10.062, 10.015, 10.713], [7.554, 6.498, 9.091], [4.245, 1.423, 9.741], [4.02, 0.325, 16.356], [9.582, 4.357, 8.797], [0.354, 4.46, 6.566], [10.356, 8.506, 11.302], [4.675, 0.869, 5.081], [4.265, 4.461, 6.25], [8.653, 10.455, 11.358], [3.661, 10.243, 5.686], [2.579, 5.886, 8.83], [8.454, 5.859, 6.972], [1.412, 6.226, 11.344], [5.608, 1.663, 7.418], [4.358, 9.97, 11.635], [6.298, 7.531, 6.669], [10.174, 8.603, 21.323], [6.549, 1.53, 24.983], [5.453, 8.54, 21.394], [5.111, 1.529, 23.457], [3.944, 7.404, 20.684], [10.367, 5.024, 23.453], [6.224, 10.278, 23.17], [8.994, 5.023, 24.921], [3.698, 6.784, 22.977], [10.361, 1.528, 23.454], [9.984, 1.555, 21.357], [5.109, 8.53, 23.462], [3.696, 10.282, 22.974], [7.697, 10.277, 24.555], [8.956, 3.269, 22.969], [0.876, 7.061, 20.723], [7.699, 6.777, 24.555], [7.7, 3.274, 24.553], [6.958, 7.979, 17.374], [2.47, 6.598, 19.523], [3.738, 8.534, 24.935], [8.979, 4.555, 17.802], [0.65, 5.024, 21.115], [8.95, 6.779, 22.97], [2.978, 0.153, 21.008], [5.916, 10.148, 20.154], [1.297, 8.529, 24.982], [9.458, 3.322, 19.468], [2.447, 6.779, 24.559], [8.345, 2.819, 21.017], [6.232, 3.277, 23.162], [4.805, 1.04, 21.203], [9.926, 10.242, 18.763], [1.144, 3.49, 19.832], [0.983, 3.276, 23.162], [6.555, 5.025, 24.982], [8.736, 7.919, 18.395], [3.697, 8.397, 17.138], [1.227, 7.22, 16.121], [2.448, 3.277, 24.556], [4.837, 2.111, 18.004], [2.29, 8.471, 21.313], [0.976, 6.779, 23.169], [3.925, 9.593, 19.691], [0.974, 10.28, 23.168], [4.54, 4.039, 17.744], [2.444, 10.28, 24.559], [8.99, 8.529, 24.925], [4.837, 5.6, 21.214], [1.764, 6.016, 17.687], [3.74, 1.529, 24.931], [3.705, 3.275, 22.973], [9.2, 10.26, 20.704], [6.224, 6.78, 23.171], [1.303, 5.026, 24.982], [10.361, 8.53, 23.455], [5.116, 5.026, 23.458], [8.225, 6.053, 19.007], [7.795, 8.96, 19.9], [0.144, 7.261, 18.874], [8.946, 10.28, 22.968], [7.592, 4.592, 21.323], [2.759, 4.066, 18.752], [6.55, 8.528, 24.985], [1.935, 1.711, 20.318], [5.236, 7.075, 19.008], [1.297, 1.532, 24.983], [7.5, 1.015, 20.631], [6.513, 5.65, 20.154], [6.111, 4.26, 18.92], [3.743, 5.028, 24.927], [8.99, 1.524, 24.928], [4.714, 3.418, 15.767], [4.94, 3.218, 13.022], [9.882, 7.382, 15.219], [6.377, 1.114, 11.58], [3.673, 5.912, 17.081], [7.202, 3.432, 14.703], [5.504, 8.038, 15.292], [5.32, 7.246, 17.105], [6.56, 1.102, 16.006], [4.139, 5.531, 14.372], [0.704, 3.672, 14.503], [9.797, 3.4, 15.675], [6.402, 7.471, 13.772], [1.712, 4.631, 15.654], [5.455, 4.189, 14.312], [6.01, 5.661, 16.623], [6.915, 8.589, 12.581], [1.962, 4.456, 13.056], [8.076, 2.03, 15.581], [10.473, 8.875, 14.296], [6.518, 5.681, 13.43], [6.039, 10.346, 18.187], [0.078, 6.158, 14.13], [1.304, 2.018, 14.334], [0.45, 4.53, 18.064], [1.386, 10.248, 13.336], [9.478, 0.848, 16.278], [8.126, 7.477, 14.646], [9.264, 6.277, 16.673], [2.482, 6.712, 14.221]]}, "structure_after_r2SCAN": {"cell_angstrom": [10.5, 10.5, 30.0], "elements": "Si O O Si Si Si Si O O Si Si O Si O O O O O O Si O O Si O O O O Si O Si O Si O O O O O O Si O O O Si O Si O Si Si O Si O Si Si O O Si O O O O O O O Si O Si O O O O O O O O O Hf Hf Hf O O O Hf O Hf O Hf O Hf Hf Hf O O O Hf O O Hf Hf O O Hf Hf O O O Hf O O Hf O O Hf O O O O O Hf Hf O O Hf O O Hf O O Hf Hf O O O O O O O O O O O Hf O O O O O W O O O O W O O W O W O W O O O W O O O O O O Ce O O O Ce", "tags": "000110000011010101110110011001011111011101001111100011011110010010101010121212222212222122112112112121211122111211212122112212222111211211211122111111111111111111111111111111", "positions_angstrom": [[0.76, 0.581, 5.708], [4.452, 4.374, 7.874], [8.65, 3.185, 6.597], [10.507, 10.276, 17.104], [8.903, 5.684, 9.598], [4.683, 7.5, 6.408], [5.706, 1.906, 5.801], [0.191, 9.733, 6.415], [2.17, 0.05, 5.056], [8.631, 1.666, 6.008], [3.956, 8.315, 11.739], [2.446, 8.319, 12.335], [9.533, 9.768, 7.558], [8.275, 1.228, 13.659], [4.379, 6.017, 5.795], [0.512, 3.67, 10.937], [1.183, 1.844, 6.634], [0.83, 0.375, 11.392], [8.762, 5.136, 11.11], [7.978, 1.184, 12.041], [5.341, 3.475, 5.536], [5.697, 10.112, 9.201], [5.434, 0.792, 17.012], [3.704, 10.429, 7.311], [3.813, 7.754, 7.764], [9.768, 8.839, 16.771], [10.074, 6.778, 9.443], [9.352, 4.511, 7.201], [2.787, 3.875, 5.898], [1.781, 4.575, 11.394], [4.206, 8.718, 5.417], [9.534, 3.793, 11.624], [10.123, 9.976, 9.066], [9.878, 3.893, 13.198], [8.549, 2.552, 11.378], [7.997, 2.837, 17.105], [7.197, 1.58, 5.258], [4.749, 7.536, 12.896], [3.173, 4.392, 8.938], [4.118, 7.491, 10.351], [8.646, 0.603, 7.251], [3.149, 4.208, 10.563], [1.56, 3.396, 6.845], [2.054, 3.38, 8.39], [3.097, 7.34, 9.103], [1.618, 10.175, 16.775], [0.685, 7.376, 10.431], [5.277, 0.348, 10.632], [1.774, 8.169, 9.504], [7.62, 7.162, 7.556], [9.89, 1.242, 5.015], [4.726, 0.668, 8.341], [3.072, 9.535, 16.286], [2.815, 9.059, 14.74], [8.622, 8.436, 7.553], [10.143, 10.004, 10.684], [7.538, 6.492, 9.084], [4.267, 1.38, 9.763], [4.23, 0.144, 16.148], [9.582, 4.357, 8.797], [0.354, 4.46, 6.566], [10.42, 8.504, 11.305], [4.675, 0.869, 5.081], [4.265, 4.461, 6.25], [8.748, 10.47, 11.316], [3.661, 10.243, 5.686], [2.556, 5.867, 8.768], [8.454, 5.859, 6.972], [1.38, 6.155, 11.244], [5.608, 1.663, 7.418], [4.376, 9.88, 11.579], [6.298, 7.531, 6.669], [10.443, 8.74, 21.207], [6.824, 1.656, 24.866], [5.722, 8.625, 21.253], [5.386, 1.655, 23.34], [4.189, 7.486, 20.63], [10.642, 5.15, 23.336], [6.499, 10.404, 23.053], [9.269, 5.149, 24.804], [3.973, 6.91, 22.861], [10.636, 1.655, 23.337], [10.266, 1.692, 21.215], [5.384, 8.656, 23.346], [3.971, 10.408, 22.858], [7.972, 10.404, 24.438], [9.231, 3.395, 22.853], [1.09, 7.157, 20.681], [7.974, 6.903, 24.438], [7.975, 3.4, 24.436], [7.054, 7.933, 17.229], [2.669, 6.687, 19.474], [4.013, 8.66, 24.818], [9.187, 4.462, 17.579], [0.832, 5.094, 21.0], [9.224, 6.905, 22.854], [3.238, 0.252, 20.894], [6.166, 10.241, 20.045], [1.572, 8.655, 24.865], [9.634, 3.341, 19.303], [2.722, 6.905, 24.443], [8.576, 2.888, 20.931], [6.508, 3.403, 23.045], [5.066, 1.138, 21.057], [10.28, 10.542, 18.679], [1.27, 3.517, 19.747], [1.258, 3.403, 23.045], [6.83, 5.151, 24.866], [8.841, 7.787, 18.295], [3.747, 8.306, 17.106], [1.316, 7.231, 16.067], [2.724, 3.403, 24.439], [4.762, 2.036, 17.733], [2.54, 8.567, 21.223], [1.251, 6.905, 23.052], [4.172, 9.675, 19.577], [1.249, 10.406, 23.052], [4.585, 3.971, 17.545], [2.72, 10.406, 24.442], [9.265, 8.655, 24.808], [5.069, 5.662, 21.155], [1.943, 6.077, 17.718], [4.015, 1.655, 24.814], [3.98, 3.401, 22.857], [9.48, 10.369, 20.545], [6.5, 6.906, 23.054], [1.578, 5.152, 24.865], [10.636, 8.656, 23.338], [5.391, 5.152, 23.341], [8.267, 5.91, 18.724], [8.102, 9.037, 19.695], [0.258, 7.241, 18.846], [9.221, 10.406, 22.851], [7.82, 4.663, 21.106], [2.881, 4.192, 18.618], [6.825, 8.654, 24.868], [2.21, 1.812, 20.185], [5.331, 6.984, 18.874], [1.572, 1.658, 24.867], [7.759, 1.078, 20.53], [6.578, 5.485, 19.914], [6.025, 4.02, 18.872], [4.018, 5.154, 24.81], [9.265, 1.65, 24.811], [4.818, 3.322, 15.531], [5.251, 3.041, 12.832], [10.038, 7.452, 15.147], [6.434, 0.981, 11.544], [3.707, 5.881, 16.706], [7.407, 3.447, 14.653], [5.556, 7.826, 15.169], [5.444, 7.174, 16.972], [6.656, 1.06, 15.847], [4.318, 5.36, 14.065], [0.8, 3.588, 14.41], [9.921, 3.393, 15.661], [6.609, 7.377, 13.613], [1.8, 4.587, 15.496], [5.665, 4.042, 14.134], [6.084, 5.519, 16.634], [7.101, 8.302, 12.265], [1.988, 4.386, 12.989], [8.203, 1.96, 15.526], [10.563, 9.058, 14.325], [6.734, 5.611, 13.308], [6.244, 10.418, 18.068], [0.249, 6.39, 13.944], [1.373, 1.922, 14.244], [0.62, 4.598, 17.943], [1.537, 10.153, 13.254], [9.617, 0.817, 16.156], [8.235, 7.602, 14.57], [9.403, 6.267, 16.492], [2.759, 6.621, 14.362]]}, "run_times": ["melt and quench of 2 cells with the learned potential PET-MAD, 64 runs (174 atoms): 2,205 to 5,605 s each on 4 vCPUs (AMD EPYC, Intel Xeon).", "r²SCAN relaxation, 128 runs (174 atoms): 479 to 16,549 s each on 16 vCPUs (AMD EPYC, Intel Xeon).", "HSE06 single point, 4 runs (174 atoms): 662 to 1,140 s each on 16 vCPUs (AMD EPYC, Intel Xeon)."]}